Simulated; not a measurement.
{"material": "amorphous SiO₂/largely crystalline HfO₂ with an oxide layer of 50% Sn and 50% Zr", "family": "dipole layers between amorphous silica and largely crystalline hafnia", "design": {"dopant": "Zr", "codopant": "Sn", "share": 50}, "added_cations_1e14_per_cm2": {"Sn": 3.63, "Zr": 3.63}, "method": "Learned potentials made this structure. NEP89 quenched the two films, and PET-MAD relaxed them, and then, with every mass set to 25 u, melted the middle of the stack at 5000 K, held it at 3200 K for 4.5 ps, cooled it to 1400 K in 9 ps and then to 100 K, and relaxed it. r²SCAN at 500 eV (PAW, Γ point, dipole correction) then relaxed it for up to 12 steps, towards 0.12 eV/Å. Atoms tagged 0 stayed where the potentials put them, and those tagged 2 moved as one body. The undoped stacks' and crystalline oxides' values were calculated beforehand in the DFT code, with the same PAW files. A threshold shift is the vacuum step of a blank, which is the same stack with a layer of HfO₂, less this stack's.", "check_against_measurements": "This method missed its check: for six elements, differences between mean shifts were 0.32 V off, where 0.25 was allowed and predicting no change gives 0.44. That supports a large change's direction, and not its size. The other quantities are unchecked. No measured shift was compared for Sn. No measured shift was compared for Zr.", "limits": "There is no silicon channel, gate metal or fixed charge, and the layer was put at the interface by hand. The potentials have no explicit long-range electrostatics. PET-MAD's energies favour large dipoles more than r²SCAN's do, so it probably exaggerates differences between layers. The slab's free faces can set its gap. The melt's height is fixed by an assumed volume for each oxide, which the added thickness mostly repeats.", "note": "This is one small glass. Its step scatters from glass to glass by 0.6 to 1.2 V, depending on the layer, so only the mean of many is a prediction. A state's shares are as the DFT code divides it among the atoms, and another division would give other shares.", "zero_of_the_shifts": "The blank only adds HfO₂ to HfO₂, which should shift nothing, yet its vacuum step lies 0.26 ± 0.05 V from that of the stack with no layer, for an unknown cause. So the zero of these shifts is unsure by about that much, and those from the blank were mostly more negative than the measured ones. This layer's mean shift is negative from the blank and positive from the stack with no layer, so the calculation doesn't show which way it moves a threshold.", "threshold_shift_of_all_cells_V": {"mean": -0.092, "standard_error": 0.066, "cells": 121, "mean_from_the_stack_with_no_layer": 0.193}, "r2SCAN": {"vacuum_step_hafnia_less_silica_eV": -1.33, "slab_gap_eV": 3.601, "highest_filled_state_shares": {"O": 0.95, "Si": 0.0, "Hf": 0.04, "Zr": 0.0, "Sn": 0.0}, "lowest_empty_state_shares": {"O": 0.59, "Si": 0.05, "Hf": 0.03, "Zr": 0.04, "Sn": 0.29}, "threshold_shift_V": -0.195, "largest_force_left_eV_per_angstrom": 0.065, "dopants": {"Sn": {"effective_coordination_number": 4.69, "oxygen_bond_angstrom": 1.994, "share_of_its_oxygens_on_Si": 0.58, "share_of_its_oxygens_on_Hf": 0.37}, "Zr": {"effective_coordination_number": 4.92, "oxygen_bond_angstrom": 2.051, "share_of_its_oxygens_on_Si": 0.35, "share_of_its_oxygens_on_Hf": 0.47}}, "Si_O_Si_bridges": 40, "oxygens_on_one_Si": 16, "O_O_bonds": 0}, "structure_from_the_learned_potentials": {"cell_angstrom": [10.5, 10.5, 29.0], "elements": "O Si Si O O O Si O O O O Si O Si Si O Si Si O O O Si Si O O O O O O O O O Si O O O Si Si O O O Si O O O O Si O Si O Si O O O O Si O O Si Si O O Si Si O O Si O Si O O O Hf O O Hf O O Hf O O O Hf Hf Hf O O Hf O O Hf O O Hf O O O Hf O O O O O O Hf Hf O O O O O O O O O O O Hf Hf O O O O O O Hf Hf O O Hf O O Hf Hf Hf O O O O Hf O Hf Hf Hf O O Zr Zr Sn O Sn O O O O O O Sn O O O O Sn Zr Zr O O O", "tags": "110111100111101011111011101101111001010000000011000001100111110010010000122122112221122122111222111111122111211212221221112122122211222221111221111111111111111111111111", "positions_angstrom": [[1.337, 2.488, 9.598], [1.74, 8.117, 9.28], [0.545, 3.571, 8.696], [0.469, 2.899, 12.093], [0.086, 4.748, 9.762], [1.141, 0.387, 11.491], [7.578, 2.524, 15.99], [4.433, 6.752, 5.109], [5.133, 9.379, 5.605], [8.823, 9.496, 10.577], [4.824, 5.482, 9.351], [10.085, 6.165, 10.368], [7.305, 10.116, 12.765], [8.955, 9.348, 6.745], [3.335, 8.868, 14.796], [5.259, 4.156, 5.165], [8.398, 6.344, 12.92], [8.536, 9.174, 12.133], [8.44, 2.005, 12.789], [5.557, 9.754, 10.364], [5.747, 1.566, 12.592], [8.358, 6.497, 7.999], [2.662, 10.362, 11.231], [4.525, 3.711, 11.712], [7.738, 8.675, 15.779], [4.256, 7.725, 7.546], [8.754, 6.574, 9.539], [7.247, 5.221, 12.791], [6.817, 6.023, 7.923], [7.171, 1.286, 14.934], [9.67, 6.033, 11.926], [9.842, 9.106, 13.016], [5.881, 0.465, 9.311], [9.848, 2.943, 7.721], [9.446, 10.3, 7.959], [3.611, 8.115, 16.219], [4.066, 5.213, 5.543], [0.566, 1.816, 10.906], [5.896, 3.523, 7.575], [5.955, 1.586, 5.65], [10.474, 4.151, 5.432], [6.244, 3.152, 6.029], [1.408, 8.662, 7.782], [2.59, 8.597, 5.542], [10.284, 9.016, 5.82], [8.441, 7.936, 7.319], [4.768, 2.15, 11.408], [9.687, 1.399, 10.181], [6.064, 0.06, 6.263], [7.864, 3.404, 5.843], [1.165, 8.214, 6.249], [2.559, 4.74, 5.095], [1.379, 4.453, 7.598], [7.447, 0.724, 9.192], [3.392, 1.308, 11.32], [1.242, 4.994, 6.047], [0.971, 6.608, 6.078], [2.622, 6.748, 9.219], [7.158, 1.206, 13.306], [8.914, 0.2, 9.458], [4.912, 8.965, 14.3], [6.895, 4.341, 9.998], [9.262, 3.897, 6.507], [3.867, 6.323, 8.336], [2.497, 9.394, 9.928], [5.434, 0.229, 7.763], [4.122, 8.143, 5.948], [0.521, 7.503, 10.166], [6.134, 4.733, 8.636], [9.126, 5.378, 7.149], [7.634, 10.082, 6.106], [3.843, 5.244, 7.142], [2.204, 1.879, 19.381], [5.538, 7.666, 22.088], [5.537, 10.389, 21.895], [0.233, 9.903, 18.029], [9.038, 7.665, 22.087], [7.29, 5.179, 23.849], [2.007, 1.708, 15.791], [0.526, 1.179, 17.231], [9.04, 10.389, 21.895], [0.287, 2.738, 23.9], [9.038, 3.886, 23.476], [8.924, 5.335, 19.49], [8.843, 2.047, 19.273], [3.787, 5.18, 23.85], [9.036, 2.415, 22.087], [4.505, 3.423, 16.724], [3.787, 7.988, 23.902], [7.287, 2.738, 23.905], [8.79, 8.802, 20.044], [0.368, 8.97, 20.092], [7.639, 3.837, 19.859], [9.039, 9.135, 23.478], [0.288, 7.988, 23.901], [0.289, 10.43, 23.852], [9.068, 0.031, 18.953], [2.129, 5.429, 19.717], [3.182, 3.727, 19.914], [9.294, 8.046, 18.279], [7.559, 6.761, 20.233], [6.836, 9.158, 19.808], [4.352, 9.062, 19.656], [0.287, 5.18, 23.85], [2.038, 3.885, 23.476], [5.614, 7.382, 19.504], [3.618, 6.734, 20.337], [5.638, 10.448, 17.469], [7.288, 10.428, 23.852], [0.329, 1.676, 20.208], [7.133, 1.355, 20.273], [9.04, 5.139, 21.892], [5.312, 2.487, 18.474], [2.039, 10.388, 21.895], [5.538, 5.14, 21.894], [5.538, 2.415, 22.089], [5.964, 7.505, 17.625], [5.538, 3.886, 23.477], [7.287, 6.551, 22.376], [8.865, 5.589, 17.423], [0.549, 6.238, 16.026], [9.986, 3.714, 18.723], [2.038, 2.414, 22.087], [0.93, 3.376, 15.182], [3.788, 2.739, 23.902], [3.788, 1.299, 22.378], [5.542, 3.716, 19.956], [7.288, 7.987, 23.904], [2.037, 5.139, 21.893], [2.038, 9.135, 23.477], [0.458, 0.954, 14.4], [3.863, 1.178, 20.297], [0.287, 6.55, 22.375], [5.539, 9.136, 23.478], [0.286, 1.3, 22.377], [2.038, 7.666, 22.085], [3.788, 10.429, 23.853], [2.117, 10.313, 18.776], [3.828, 5.223, 16.342], [2.384, 8.717, 19.989], [5.401, 5.362, 19.057], [7.287, 1.3, 22.378], [3.787, 6.551, 22.376], [5.56, 0.279, 19.417], [2.588, 10.293, 15.13], [6.359, 3.534, 16.046], [5.892, 8.919, 16.315], [5.361, 8.821, 12.144], [10.045, 2.625, 13.812], [2.082, 8.08, 14.095], [2.423, 6.506, 16.699], [2.062, 7.365, 18.507], [5.062, 6.961, 11.763], [2.753, 2.417, 17.554], [0.088, 8.953, 16.168], [8.869, 6.519, 14.428], [8.107, 2.038, 17.429], [0.687, 9.501, 14.351], [3.765, 2.395, 15.246], [7.707, 7.76, 12.284], [0.235, 6.054, 20.258], [8.912, 3.315, 15.354], [5.808, 5.163, 11.465], [9.142, 7.361, 16.294], [10.43, 4.358, 16.783], [1.61, 4.875, 17.869], [5.343, 1.871, 9.916], [3.46, 9.454, 12.289]]}, "structure_after_r2SCAN": {"cell_angstrom": [10.5, 10.5, 29.0], "elements": "O Si Si O O O Si O O O O Si O Si Si O Si Si O O O Si Si O O O O O O O O O Si O O O Si Si O O O Si O O O O Si O Si O Si O O O O Si O O Si Si O O Si Si O O Si O Si O O O Hf O O Hf O O Hf O O O Hf Hf Hf O O Hf O O Hf O O Hf O O O Hf O O O O O O Hf Hf O O O O O O O O O O O Hf Hf O O O O O O Hf Hf O O Hf O O Hf Hf Hf O O O O Hf O Hf Hf Hf O O Zr Zr Sn O Sn O O O O O O Sn O O O O Sn Zr Zr O O O", "tags": "110111100111101011111011101101111001010000000011000001100111110010010000122122112221122122111222111111122111211212221221112122122211222221111221111111111111111111111111", "positions_angstrom": [[1.333, 2.468, 9.582], [1.736, 8.103, 9.274], [0.545, 3.571, 8.696], [0.454, 2.814, 12.085], [0.1, 4.734, 9.758], [1.101, 0.325, 11.44], [7.548, 2.291, 15.908], [4.433, 6.752, 5.109], [5.133, 9.379, 5.605], [8.749, 9.447, 10.498], [4.818, 5.471, 9.344], [10.094, 6.148, 10.346], [7.212, 9.959, 12.692], [8.955, 9.348, 6.745], [3.208, 8.565, 14.617], [5.259, 4.156, 5.165], [8.36, 6.237, 12.828], [8.453, 9.054, 12.029], [8.431, 1.797, 12.709], [5.529, 9.722, 10.33], [5.722, 1.474, 12.548], [8.358, 6.497, 7.999], [2.631, 10.322, 11.227], [4.486, 3.652, 11.741], [7.57, 8.279, 15.771], [4.256, 7.725, 7.546], [8.758, 6.562, 9.533], [7.209, 5.112, 12.748], [6.817, 6.023, 7.923], [7.149, 1.067, 14.854], [9.661, 5.96, 11.884], [9.755, 8.967, 12.903], [5.857, 0.457, 9.31], [9.848, 2.943, 7.721], [9.446, 10.3, 7.959], [3.453, 7.715, 15.996], [4.066, 5.213, 5.543], [0.558, 1.769, 10.866], [5.896, 3.523, 7.575], [5.955, 1.586, 5.65], [10.474, 4.151, 5.432], [6.244, 3.152, 6.029], [1.408, 8.662, 7.782], [2.59, 8.597, 5.542], [10.284, 9.016, 5.82], [8.441, 7.936, 7.319], [4.72, 2.097, 11.411], [9.671, 1.373, 10.155], [6.064, 0.06, 6.263], [7.864, 3.404, 5.843], [1.165, 8.214, 6.249], [2.559, 4.74, 5.095], [1.379, 4.453, 7.598], [7.42, 0.754, 9.201], [3.338, 1.274, 11.34], [1.242, 4.994, 6.047], [0.971, 6.608, 6.078], [2.615, 6.734, 9.209], [7.121, 1.051, 13.233], [8.878, 0.192, 9.438], [4.81, 8.689, 14.207], [6.877, 4.312, 9.994], [9.262, 3.897, 6.507], [3.867, 6.323, 8.336], [2.514, 9.367, 9.914], [5.434, 0.229, 7.763], [4.122, 8.143, 5.948], [0.519, 7.492, 10.161], [6.134, 4.733, 8.636], [9.126, 5.378, 7.149], [7.634, 10.082, 6.106], [3.843, 5.244, 7.142], [2.107, 1.454, 19.218], [5.45, 7.238, 21.977], [5.449, 9.961, 21.784], [0.148, 9.568, 17.96], [8.95, 7.238, 21.976], [7.202, 4.752, 23.738], [1.993, 1.4, 15.712], [0.533, 0.893, 17.264], [8.952, 9.961, 21.784], [0.199, 2.311, 23.788], [8.95, 3.459, 23.365], [8.834, 4.93, 19.427], [8.774, 1.673, 19.192], [3.699, 4.752, 23.739], [8.948, 1.987, 21.976], [4.475, 3.097, 16.624], [3.699, 7.56, 23.79], [7.199, 2.31, 23.794], [8.692, 8.429, 19.952], [0.278, 8.638, 19.959], [7.569, 3.421, 19.783], [8.951, 8.708, 23.367], [0.2, 7.56, 23.79], [0.201, 10.002, 23.741], [8.953, -0.332, 18.842], [2.047, 5.004, 19.612], [3.074, 3.3, 19.796], [9.221, 7.701, 18.199], [7.462, 6.357, 20.125], [6.744, 8.744, 19.663], [4.25, 8.654, 19.618], [0.199, 4.752, 23.739], [1.95, 3.458, 23.365], [5.498, 6.942, 19.421], [3.524, 6.301, 20.227], [5.462, 10.03, 17.371], [7.2, 10.001, 23.741], [0.241, 1.249, 20.103], [7.033, 0.956, 20.162], [8.952, 4.712, 21.781], [5.288, 2.099, 18.33], [1.951, 9.961, 21.784], [5.45, 4.712, 21.782], [5.45, 1.987, 21.978], [5.701, 7.079, 17.538], [5.45, 3.458, 23.365], [7.199, 6.123, 22.265], [8.784, 5.236, 17.367], [0.448, 5.883, 15.966], [9.952, 3.357, 18.691], [1.95, 1.986, 21.976], [0.9, 3.069, 15.154], [3.7, 2.311, 23.791], [3.7, 0.872, 22.267], [5.46, 3.248, 19.86], [7.2, 7.56, 23.792], [1.949, 4.712, 21.782], [1.95, 8.708, 23.366], [0.359, 0.689, 14.364], [3.789, 0.802, 20.174], [0.199, 6.122, 22.264], [5.451, 8.708, 23.367], [0.198, 0.872, 22.266], [1.949, 7.238, 21.974], [3.7, 10.002, 23.742], [2.069, 9.894, 18.664], [3.758, 4.881, 16.206], [2.287, 8.298, 19.888], [5.315, 4.908, 18.972], [7.199, 0.872, 22.267], [3.699, 6.123, 22.264], [5.46, -0.15, 19.316], [2.485, 9.973, 15.068], [6.328, 3.298, 15.966], [5.708, 8.498, 16.23], [5.309, 8.738, 12.09], [10.025, 2.391, 13.754], [1.945, 7.85, 13.858], [2.336, 6.121, 16.583], [2.003, 6.974, 18.384], [5.0, 6.882, 11.715], [2.779, 2.045, 17.447], [-0.039, 8.662, 16.074], [8.854, 6.391, 14.322], [8.099, 1.774, 17.323], [0.573, 9.237, 14.278], [3.731, 2.083, 15.124], [7.645, 7.627, 12.16], [0.157, 5.685, 20.156], [8.865, 3.098, 15.259], [5.754, 5.094, 11.45], [9.049, 7.032, 16.245], [10.345, 4.004, 16.742], [1.571, 4.48, 17.751], [5.274, 1.843, 9.909], [3.414, 9.413, 12.292]]}, "run_times": ["melt and quench of 2 cells with the learned potential PET-MAD, 64 runs (168 atoms): 2,034 to 7,077 s each on 4 vCPUs (AMD EPYC, Intel Xeon).", "r²SCAN relaxation, 127 runs (168 atoms): 129 to 1,223 s each on 16 vCPUs (AMD EPYC, Intel Xeon).", "HSE06 single point, 4 runs (168 atoms): 592 to 696 s each on 16 vCPUs (AMD EPYC, Intel Xeon)."]}